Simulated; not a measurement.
{"formula": "Mg2Nb2Ir3", "space_group": "R-3m", "property": "electric field gradients and quadrupole couplings", "method": {"name": "r²SCAN", "program": "dft", "known_error": "These runs use's own PAW data, which differ from the ground state's."}, "notes": ["The gradients are for atoms at rest. Vzz is the tensor's principal value of largest size. A coupling is the size of eQVzz/h, for the isotope's tabulated quadrupole moment Q (Stone, IAEA, INDC(NDS)-0833, 2021). A site's number counts its element's sites in the structure's order.", "Spin–orbit coupling is left out, which can move the gradients at and beside Ir. In our tests it moved some heavy elements' by next to nothing, and Bi's in Bi₂Se₃ by over half."], "caution": "Some of these results are doubtful; see the notes after them.", "structure": {"cell": {"a": 4.449, "c": 21.589}, "sites": [["Mg", "6c", 0, 0, 0.1324], ["Nb", "6c", 0, 0, 0.3837], ["Ir", "3a", 0, 0, 0], ["Ir", "6c", 0, 0, 0.262]], "relaxed_in": "r²SCAN", "starting_structure": "a calculated one from the Alexandria database"}, "values": {"sites": {"Mg": {"Vzz_1e21_V_per_m2": -1.41, "asymmetry": 0.0, "isotope": "25Mg", "quadrupole_coupling_size_MHz": 6.77, "highest_NQR_line_MHz": 2.03}, "Nb": {"Vzz_1e21_V_per_m2": 11.2, "asymmetry": 0.0, "isotope": "93Nb", "quadrupole_coupling_size_MHz": 86.6, "highest_NQR_line_MHz": 14.4}, "Ir1": {"Vzz_1e21_V_per_m2": -5.42, "asymmetry": 0.0, "Vzz_axis": "along c (towards a neighbouring Mg)", "isotope": "191Ir", "quadrupole_coupling_size_MHz": 107, "highest_NQR_line_MHz": 53.5}, "Ir2": {"Vzz_1e21_V_per_m2": 1.52, "asymmetry": 0.0, "Vzz_axis": "along c (along its bonds to Mg and Nb)", "isotope": "191Ir", "quadrupole_coupling_size_MHz": 30.0, "highest_NQR_line_MHz": 15.0}}}, "ground_state": {"method": "r²SCAN", "program": "dft", "energy_above_hull_meV_per_atom": 53, "magnetic_order": "none"}, "notes_on_the_results": {"notes": ["At Ir2, a coarser mesh of k-points changes the gradient by 7%.", "By Löwdin's projections in the DFT code, Ir1's d orbitals hold 8.04 electrons, and dxy + dx²−y² − (dxz + dyz)/2 − dz² is −0.12, with z along the axis of Vzz; Ir2's d orbitals hold 8.11 electrons, and dxy + dx²−y² − (dxz + dyz)/2 − dz² is −0.06, with z along the axis of Vzz. These counts move charge from anions to cations, so they compare only between sites with like neighbours, and to about 0.03 electron. A positive imbalance makes Vzz more positive, but uneven p orbitals, which aren't counted, often outweigh it.", "The gradient at Ir1 and Ir2 is less sure than the known error says.", "At Mg and Nb, a coarser mesh of k-points may change the gradient by up to a quarter, or by 0.04 × 10²¹ V/m² where it is small."]}, "run_times": {"this_property": ["r²SCAN single point with electric field gradients (7 atoms, 4,000 k-points): 1.7 min on 4 vCPUs (Intel Xeon).", "r²SCAN single point with electric field gradients on a coarser k-mesh as a check (7 atoms, 1,568 k-points): 49 s on 4 vCPUs (Intel Xeon).", "r²SCAN single point (7 atoms, 864 k-points): 17 s on 4 vCPUs (AMD EPYC).", "Together these used 11 vCPU-minutes."]}}